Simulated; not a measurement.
{"formula": "LaSc3(BO3)4", "space_group": "C2/c", "property": "electric field gradients and quadrupole couplings", "method": {"name": "r²SCAN", "program": "dft", "known_error": "In our tests on 74 crystals, 83 quadrupole couplings of various elements lay typically 10% from the measured ones, and within 25% four times in five, though small ones can be far off."}, "notes": ["The gradients are for atoms at rest. Vzz is the tensor's principal value of largest size. A coupling is the size of eQVzz/h, for the isotope's tabulated quadrupole moment Q (Stone, IAEA, INDC(NDS)-0833, 2021). A site's number counts its element's sites in the structure's order.", "The remaining notes are on the crystal's structure and ground state.", "The gap in r²SCAN is typically 20 to 30% too narrow, by our tests."], "caution": "Some of these results are doubtful; see the notes after them.", "values": {"sites": {"La": {"Vzz_1e21_V_per_m2": -6.58, "asymmetry": 0.52, "isotope": "139La", "quadrupole_coupling_size_MHz": 32.8, "highest_NQR_line_MHz": 6.83}, "Sc1": {"Vzz_1e21_V_per_m2": -1.96, "asymmetry": 0.34, "isotope": "45Sc", "quadrupole_coupling_size_MHz": 10.4, "highest_NQR_line_MHz": 2.21}, "Sc2": {"Vzz_1e21_V_per_m2": 2.17, "asymmetry": 0.74, "isotope": "45Sc", "quadrupole_coupling_size_MHz": 11.6, "highest_NQR_line_MHz": 2.33}, "B1": {"Vzz_1e21_V_per_m2": 2.75, "asymmetry": 0.07, "Vzz_axis": "at 88° to its shortest bond (to O)", "isotope": "11B", "quadrupole_coupling_size_MHz": 2.69, "highest_NQR_line_MHz": 1.35}, "B2": {"Vzz_1e21_V_per_m2": 2.77, "asymmetry": 0.04, "Vzz_axis": "at 89° to its shortest bond (to O)", "isotope": "11B", "quadrupole_coupling_size_MHz": 2.72, "highest_NQR_line_MHz": 1.36}, "O1": {"Vzz_1e21_V_per_m2": -5.5, "asymmetry": 0.84, "isotope": "17O", "quadrupole_coupling_size_MHz": 3.4, "highest_NQR_line_MHz": 0.925}, "O2": {"Vzz_1e21_V_per_m2": -5.48, "asymmetry": 0.89, "isotope": "17O", "quadrupole_coupling_size_MHz": 3.4, "highest_NQR_line_MHz": 0.914}, "O3": {"Vzz_1e21_V_per_m2": -6.25, "asymmetry": 0.84, "isotope": "17O", "quadrupole_coupling_size_MHz": 3.87, "highest_NQR_line_MHz": 1.05}, "O4": {"Vzz_1e21_V_per_m2": -5.36, "asymmetry": 0.96, "isotope": "17O", "quadrupole_coupling_size_MHz": 3.31, "highest_NQR_line_MHz": 0.883}, "O5": {"Vzz_1e21_V_per_m2": -5.52, "asymmetry": 0.92, "isotope": "17O", "quadrupole_coupling_size_MHz": 3.42, "highest_NQR_line_MHz": 0.917}, "O6": {"Vzz_1e21_V_per_m2": -5.68, "asymmetry": 0.94, "isotope": "17O", "quadrupole_coupling_size_MHz": 3.52, "highest_NQR_line_MHz": 0.94}}}, "structure": {"cell": {"a": 7.732, "b": 9.886, "c": 12.071, "beta": 105.32}, "sites": [["La", "4e", 0, 0.0372, 0.25], ["Sc", "4e", 0, 0.575, 0.25], ["Sc", "8f", 0.0487, 0.2509, 0.5258], ["B", "8f", 0.2014, 0.3056, 0.2258], ["B", "8f", 0.246, 0.025, 0.0002], ["O", "8f", 0.0684, 0.24, 0.1468], ["O", "8f", 0.0994, 0.0922, 0.9334], ["O", "8f", 0.11, 0.4063, 0.9313], ["O", "8f", 0.1634, 0.2717, 0.7061], ["O", "8f", 0.2025, 0.4428, 0.2417], ["O", "8f", 0.245, 0.1145, 0.4935]], "relaxed_in": "r²SCAN", "starting_structure": "a measured one from the Crystallography Open Database"}, "ground_state": {"method": "r²SCAN", "program": "dft", "energy_above_hull_meV_per_atom": 0, "magnetic_order": "none"}, "notes_on_the_results": {"notes": ["By Löwdin's projections, B1's p orbital along the axis of Vzz holds 0.52 electrons, and the two across it 0.64 each on average; B2's p orbital along the axis of Vzz holds 0.51 electrons, and the two across it 0.64 each on average. These counts move charge from anions to cations, so they compare only between sites with like neighbours, and to about 0.03 electron. In our tests an imbalance of under 0.2 electron followed the gradient poorly.", "Where the asymmetry is near 1, Vzz's sign and axis say little.", "The remaining notes are on the crystal's structure and ground state.", "The crystal's relaxation began in space group Cc with 40 atoms in the primitive cell, and ended within 0.03 Å of the higher symmetry of space group C2/c."]}, "run_times": {"this_property": ["r²SCAN single point with electric field gradients (40 atoms, 96 k-points): 33 s on 16 vCPUs (AMD EPYC).", "r²SCAN single point (40 atoms, 96 k-points): 38 s on 16 vCPUs (AMD EPYC).", "Together these used 19 vCPU-minutes."]}}